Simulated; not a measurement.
{"formula": "BaGeP", "space_group": "P2_1/m", "property": "Bader charges", "method": {"name": "r²SCAN+rVV10, with Bader's analysis of the density", "program": "our DFT code", "known_error": "In our tests on over 100 crystals, our DFT code's and VASP's mean charges of an element differed by 0.01 e in the median, and by about 0.3 e at most, in perchlorates, where our DFT code's match a calculation with all the electrons."}, "notes": ["A Bader charge is not an oxidation state: in a salt it's usually smaller, and in an alloy it also counts how the atoms share the space.", "Our own script averages the atoms' charges, and gives any maximum of the density on a bond between two like atoms of a non-metal or metalloid to those atoms.", "Electrons between the atoms, as in an electride, count as an atom's unless the density has a maximum there."], "values": {"mean_charges_e": {"Ba": 1.36, "Ge": -0.13, "P": -1.24}, "mean_basin_volumes_Å3": {"Ba": 27.7, "Ge": 27.2, "P": 33.9}}, "structure": {"cell": {"a": 4.661, "b": 4.549, "c": 8.603, "beta": 103.2}, "sites": [["Ba", "2e", 0.1661, 0.25, 0.2888], ["Ge", "2e", 0.4035, 0.25, 0.9335], ["P", "2e", 0.3265, 0.25, 0.669]], "relaxed_in": "r²SCAN+rVV10", "starting_structure": "a calculated one from the Alexandria database"}, "ground_state": {"method": "r²SCAN+rVV10", "program": "our DFT code", "energy_above_hull_meV_per_atom": 64, "magnetic_order": "none"}, "run_times": {"this_property": ["Our DFT code, r²SCAN+rVV10 single point with Bader charges (6 atoms, 528 k-points): 13 s on 16 vCPUs (Intel Xeon)."]}}